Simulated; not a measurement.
{"formula": "Y3ZrZn2", "space_group": "P4/mmm", "property": "altermagnetism and spin splitting", "method": {"name": "r²SCAN", "program": "dft", "known_error": "Its classing of a given order agreed with a second analysis for all 137 antiferromagnets in our tests, so it is as sure as the calculated order and structure."}, "notes": ["In the calculated order, spins are opposed in all of the Zr–Zr pairs at 3.51 Å and in none at 4.97 Å. The real crystal's pattern can be another.", "The remaining notes are on the crystal's structure and ground state.", "r²SCAN can give a metal moments that are too large, or that the real one lacks, and can choose the wrong order."], "structure": {"cell": {"a": 3.512, "c": 11.886}, "sites": [["Y", "1a", 0, 0, 0], ["Y", "2g", 0, 0, 0.307], ["Zr", "1d", 0.5, 0.5, 0.5], ["Zn", "2h", 0.5, 0.5, 0.1526]], "relaxed_in": "r²SCAN", "starting_structure": "a calculated one from the Alexandria database"}, "values": {"is_altermagnet": false, "largest_spin_moment_within_a_sphere_μB": 0.75}, "ground_state": {"method": "r²SCAN", "program": "dft", "energy_above_hull_meV_per_atom": 69, "magnetic_order": "antiferromagnetic"}, "notes_on_the_results": {"notes": ["It isn't an altermagnet, since a translation takes one spin's atoms to the other's, which makes the two spins' bands the same at every k-point. None of the orders that were searched is one."]}}